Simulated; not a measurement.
{"formula": "Lu2BiGaS6", "space_group": "P2_1/m", "property": "relaxed structure and formation energy", "method": {"name": "r²SCAN+rVV10", "program": "dft", "known_error": "On layered crystals in our tests, it missed measured formation enthalpies by 0.08 eV per atom and volumes by 1.9% on average. Its competing phases and elements may have used any of our builds. Put on one zero, their energies agreed within 0.13 meV per atom in nine of ten, but about one magnetic run in fifty ended in another state."}, "notes": ["A learned potential took the relaxation's first steps, and DFT finished it. No distortion of lower symmetry was looked for, except any that an order of spins or orbitals brings, so the crystal may be unstable against one.", "The values with spin–orbit coupling rest on a further run, with no atom moved. All the others leave it out. In our tests on four compounds of Pb, formation energies lay 0.12 eV per atom below measured enthalpies on average without the coupling, and 0.03 below with it.", "The hull is built from a list of measured and predicted phases of these elements, in the same method. Most of those were relaxed by a learned potential and then loosely by DFT, which in a few left the potential's cell as it was.", "Without spin–orbit coupling, which lowers free atoms of Tl, Pb, Bi and Po, the cohesive energy is too high.", "A label such as Lu1 counts that element's sites, in the structure's order.", "Our list of phases has no other structure of this formula, so none was compared.", "Without spin–orbit coupling, the gap in r²SCAN+rVV10 of a compound of Pb, Bi or Po can be far wider than the real one, as it is in PbTe and Bi₂Te₃.", "With spin–orbit coupling a gap in r²SCAN+rVV10 is usually too narrow, so it needn't be nearer the real one than the gap without."], "structure": {"cell": {"a": 11.271, "b": 3.831, "c": 12.481, "beta": 116.41}, "sites": [["Lu", "2e", 0.0549, 0.25, 0.1454], ["Lu", "2e", 0.2585, 0.25, 0.7251], ["Bi", "2e", 0.4111, 0.25, 0.1154], ["Ga", "2e", 0.8266, 0.25, 0.5982], ["S", "2e", 0.0375, 0.25, 0.7622], ["S", "2e", 0.2683, 0.25, 0.3665], ["S", "2e", 0.4928, 0.25, 0.7222], ["S", "2e", 0.6419, 0.25, 0.1044], ["S", "2e", 0.8435, 0.25, 0.9346], ["S", "2e", 0.8465, 0.25, 0.4288]], "relaxed_in": "r²SCAN+rVV10", "before_relaxation": {"source": "a calculated one from the Open Quantum Materials Database", "space_group": "P2_1/m", "cell": {"a": 11.415, "b": 3.861, "c": 12.623, "beta": 116.6}, "sites": [["Lu", "2e", 0.0539, 0.25, 0.1448], ["Lu", "2e", 0.2588, 0.25, 0.7259], ["Bi", "2e", 0.4114, 0.25, 0.1134], ["Ga", "2e", 0.8318, 0.25, 0.5985], ["S", "2e", 0.0403, 0.25, 0.7648], ["S", "2e", 0.2633, 0.25, 0.3665], ["S", "2e", 0.4922, 0.25, 0.7248], ["S", "2e", 0.6415, 0.25, 0.1039], ["S", "2e", 0.8444, 0.25, 0.9331], ["S", "2e", 0.8468, 0.25, 0.4269]]}}, "values": {"formation_energy_eV_per_atom": -1.471, "energy_above_hull_meV_per_atom": 14, "cohesive_energy_eV_per_atom": 4.79, "band_gap_eV": 2.33, "gap_is_direct": false, "least_direct_gap_eV": 2.4, "density_g_per_cm3": 5.65, "volume_Å3_per_atom": 24.13, "magnetic_order": "none", "formation_energy_with_spin_orbit_eV_per_atom": -1.439, "band_gap_with_spin_orbit_eV": 1.86, "least_direct_gap_with_spin_orbit_eV": 1.87, "dimensions_of_bonding": 2, "is_polar": false, "nearest_neighbours_Å": {"Ga–S": 2.22, "Lu–S": 2.6, "Bi–S": 2.65}, "neighbours": {"Lu1 and Lu2": "6 S at 2.60 to 2.74 Å [LuS₆ octahedron, angles 84 to 97°]", "Bi": "7 S (3 at 2.65 to 2.66 and 4 at 3.18 to 3.27 Å)", "Ga": "4 S (1 at 2.22, 2 at 2.33 and 1 at 2.35 Å) [GaS₄ tetrahedron, angles 102 to 115°]", "S1": "1 Ga at 2.35 Å and 3 Lu (2 at 2.67 and 1 at 2.73 Å)", "S2": "2 Ga at 2.33 Å (111° apart) and 1 Lu at 2.74 Å", "S3": "2 Bi at 2.65 Å and 1 Lu at 2.66 Å", "S4": "3 Bi (1 at 2.66 and 2 at 3.18 Å) and 2 Lu at 2.71 Å", "S5": "3 Lu (2 at 2.64 and 1 at 2.65 Å) and 2 Bi at 3.27 Å", "S6": "1 Ga at 2.22 Å and 2 Lu at 2.60 Å"}, "shortest_distances_of_other_pairs_Å": {"Lu–Ga": 3.45, "Lu–Lu": 3.79, "Bi–Bi": 3.83, "Ga–Ga": 3.83, "Lu–Bi": 3.86}, "lowest_mixture_of_other_formulas": [{"formula": "Lu2S3", "space_group": "Fddd", "share_of_atoms": 0.5, "formation_energy_eV_per_atom": -2.335, "structure_is_by_analogy": true}, {"formula": "Bi2S3", "space_group": "Pnma", "share_of_atoms": 0.25, "formation_energy_eV_per_atom": -0.454, "structure_is_from": "the Materials Project"}, {"formula": "Ga2S3", "space_group": "Cc", "share_of_atoms": 0.25, "formation_energy_eV_per_atom": -0.816, "structure_is_from": "the Materials Project"}], "energy_above_that_mixture_meV_per_atom": 14}, "notes_on_the_results": {"notes": ["Through its 6 S, Lu1 shares edges with 4 Lu, 1 Bi and 2 Ga, and corners with 2 Lu (Lu–S–Lu 129°) and 4 Bi. Through its 6 S, Lu2 shares edges with 2 Lu and 3 Bi, and corners with 2 Lu (Lu–S–Lu 129°), 2 Bi and 3 Ga. Through its 7 S, Bi shares faces with 2 Bi, edges with 4 Lu and 2 Bi, and corners with 6 Lu. Through its 4 S, Ga shares edges with 2 Lu, and corners with 3 Lu and 2 Ga (Ga–S–Ga 111°).", "The strongest bonds, judged by their lengths, form layers, and the shortest contact between those is Bi–S at 3.18 Å. The longer bonds between the layers would make it count as three-dimensional if all were about 0.1 Å shorter, so calling it layered says little about how firmly the layers hold.", "The formation energy is relative to hcp Lu (ferromagnetic in r²SCAN+rVV10, unlike the real metal; the moments lower that metal by about 25 meV per Lu atom), rhombohedral Bi, α-Ga and orthorhombic S₈.", "No moments survive from a start with parallel spins.", "The band gap is indirect, from the zone-boundary point k = (0.5, 0, 0) to the zone-boundary point k = (0.5, 0, −0.5). At their nearest, the two edges' k-points lie 0.28 Å⁻¹ apart. The least direct gap lies at a point near k = (0.27, 0, 0.27). Here k is in the reciprocal axes of the conventional cell."]}, "run_times": {"relaxation_and_ground_state": ["The learned potential PET-MAD, first guess at the structure, which DFT may not use (20 atoms): 13 s on 4 vCPUs (Intel Xeon).", "r²SCAN+rVV10 single point (20 atoms, 18 k-points, spin-polarised): 14 s on 16 vCPUs (Intel Xeon).", "r²SCAN+rVV10 single point (20 atoms, 15 k-points): 13 s on 4 vCPUs (Intel Xeon).", "r²SCAN+rVV10 relaxation, 2 runs (20 atoms): 25 s (18 k-points, 10 steps) and 26 s (84 k-points, 2 steps) on 16 vCPUs (Intel Xeon).", "r²SCAN+rVV10 single point with band energies, 2 runs (20 atoms, 18 k-points): 18 s (bands at 42 k-points) and 20 s (bands at 58 k-points) on 16 vCPUs (Intel Xeon).", "r²SCAN+rVV10+SOC single point with band energies, 2 runs (20 atoms, 15 k-points): 27 s (bands at 13 k-points) and 40 s (with a search for the band edges over many further k-points) on 16 vCPUs (Intel Xeon).", "Together these used 47 vCPU-minutes."]}}